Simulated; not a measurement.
{"formula": "GeTe3", "space_group": "Pmm2", "property": "band gap", "method": {"name": "HSE06, without phonons or spin–orbit coupling, but for the values that name the coupling", "program": "dft", "known_error": "In our tests HSE06 closed several narrow gaps, of up to 0.3 eV, and an optical one of 0.75 eV. A zero can also be false where the real crystal has a lower symmetry."}, "notes": ["The calculation keeps the crystal's symmetry, so it could miss a gap that needs orbitals or charges to order, or atoms to pair."], "values": {"band_gap_eV": 0.0, "band_gap_with_spin_orbit_eV": 0.0}, "structure": {"cell": {"a": 4.214, "b": 6.203, "c": 4.598}, "sites": [["Ge", "1a", 0, 0, 0], ["Te", "1b", 0, 0.5, 0.0399], ["Te", "1c", 0.5, 0, 0.5905], ["Te", "1d", 0.5, 0.5, 0.5475]], "relaxed_in": "r²SCAN+rVV10", "starting_structure": "a calculated one from the Alexandria database"}, "ground_state": {"method": "r²SCAN+rVV10", "program": "dft", "energy_above_hull_meV_per_atom": 93, "band_gap_eV": 0.0, "band_gap_with_spin_orbit_eV": 0.0, "magnetic_order": "none"}, "notes_on_the_results": {"notes": ["When HSE06 is made self-consistent with spin–orbit coupling, there is still no gap."]}, "run_times": {"this_property": ["HSE06 single point with band energies (4 atoms, 180 k-points, bands at 10 k-points): 37 s on 16 vCPUs (AMD EPYC 9R05).", "r²SCAN+SOC single point with band energies (4 atoms, 240 k-points, with a search for the band edges over many further k-points): 16 s on 16 vCPUs (AMD EPYC).", "HSE06+SOC single point with band energies (4 atoms, 180 k-points, bands at 5 k-points): 11 min on 16 vCPUs (AMD EPYC).", "r²SCAN single point, 2 runs (4 atoms): 6 s (72 k-points) and 36 s (1,760 k-points) on 4 vCPUs (AMD EPYC).", "r²SCAN single point with band energies (4 atoms, 392 k-points, bands at 315 k-points): 37 s on 4 vCPUs (AMD EPYC).", "Together these used 3.2 vCPU-hours."]}}